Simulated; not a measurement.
{"formula": "RbPaOSe2", "space_group": "P2_1/m", "property": "relaxed structure and formation energy", "method": {"name": "r²SCAN+rVV10", "program": "dft", "known_error": "On compounds of Pa to Cm in our tests, with or without rVV10, it missed over 50 measured formation enthalpies by 0.07 to 0.08 eV per atom and 147 volumes by 2.2% on average. Its competing phases and elements may have used any of our builds. Put on one zero, their energies agreed within 0.13 meV per atom in nine of ten, but about one magnetic run in fifty ended in another state."}, "notes": ["A learned potential took the relaxation's first steps, and DFT finished it. No distortion of lower symmetry was looked for, except any that an order of spins or orbitals brings, so the crystal may be unstable against one.", "The values with spin–orbit coupling rest on a further run, with no atom moved. All the others leave it out. With Pa to Cm we haven't tested the coupling's effect on the formation energy against measurement, and it can differ much between functionals and between programs.", "The hull is built from a list of measured and predicted phases of these elements, in the same method. Most of those were relaxed by a learned potential and then loosely by DFT, which in a few left the potential's cell as it was.", "In our tests the cohesive energies of Th to Cm missed by up to 1 eV per atom.", "A label such as Se1 counts that element's sites, in the structure's order.", "Our list of phases has no other structure of this formula, so none was compared.", "Few compounds of Pa have been made, so a missing competing phase is likelier than usual.", "Protactinium has no stable isotope, so this crystal is radioactive.", "The gap in r²SCAN+rVV10 is typically 20 to 30% too narrow, by our tests.", "With spin–orbit coupling a gap in r²SCAN+rVV10 is usually too narrow, so it needn't be nearer the real one than the gap without."], "structure": {"cell": {"a": 7.732, "b": 4.278, "c": 9.234, "beta": 106.03}, "sites": [["Rb", "2e", 0.1886, 0.25, 0.3103], ["Pa", "2e", 0.305, 0.25, 0.8202], ["O", "2e", 0.0554, 0.25, 0.7638], ["Se", "2e", 0.663, 0.25, 0.3692], ["Se", "2e", 0.6897, 0.25, 0.9616]], "relaxed_in": "r²SCAN+rVV10", "before_relaxation": {"source": "a calculated one from the Alexandria database", "space_group": "P2_1/m", "cell": {"a": 8.022, "b": 4.309, "c": 9.507, "beta": 106.99}, "sites": [["Rb", "2e", 0.1881, 0.25, 0.3095], ["Pa", "2e", 0.3066, 0.25, 0.822], ["O", "2e", 0.061, 0.25, 0.7648], ["Se", "2e", 0.6589, 0.25, 0.3604], ["Se", "2e", 0.681, 0.25, 0.9646]]}}, "values": {"formation_energy_eV_per_atom": -2.186, "energy_above_hull_meV_per_atom": 62, "cohesive_energy_eV_per_atom": 5.38, "band_gap_eV": 2.26, "gap_is_direct": false, "least_direct_gap_eV": 2.28, "density_g_per_cm3": 5.55, "volume_Å3_per_atom": 29.36, "magnetic_order": "none", "formation_energy_with_spin_orbit_eV_per_atom": -2.196, "band_gap_with_spin_orbit_eV": 2.08, "least_direct_gap_with_spin_orbit_eV": 2.18, "dimensions_of_bonding": 3, "is_polar": false, "nearest_neighbours_Å": {"Pa–O": 1.85, "Rb–O": 2.81, "Pa–Se": 2.82}, "neighbours": {"Rb": "2 O at 2.81 Å (99° apart) and 5 Se (1 at 3.56, 2 at 3.57 and 2 at 3.62 Å) [2 more Se at 4.25 to 4.29 Å]", "Pa": "1 O at 1.85 Å and 5 Se (2 at 2.82, 1 at 2.90 and 2 at 2.93 Å) [PaOSe₅ octahedron, uneven bonds, angles 83 to 99°]", "O": "1 Pa at 1.85 Å and 2 Rb at 2.81 Å", "Se1": "2 Pa at 2.82 Å (99° apart) and 3 Rb (1 at 3.56 and 2 at 3.57 Å)", "Se2": "3 Pa (1 at 2.90 and 2 at 2.93 Å) and 2 Rb at 3.62 Å"}, "lowest_mixture_of_other_formulas": [{"formula": "Rb3PaSe4", "space_group": "P2/c", "share_of_atoms": 0.4, "formation_energy_eV_per_atom": -1.59, "structure_is_by_analogy": true}, {"formula": "Pa2O4Se", "space_group": "R-3m", "share_of_atoms": 0.35, "formation_energy_eV_per_atom": -3.467, "structure_is_from": "Alexandria"}, {"formula": "RbPaSe3", "space_group": "Cmcm", "share_of_atoms": 0.25, "formation_energy_eV_per_atom": -1.597, "structure_is_from": "our own calculations"}], "energy_above_that_mixture_meV_per_atom": 62}, "notes_on_the_results": {"notes": ["Through its 1 O and 5 Se, Pa shares edges with 4 Pa. That count leaves out Rb.", "The formation energy is relative to bcc Rb, tetragonal Pa, O₂ molecules and trigonal Se.", "No moments survive from a start with parallel spins.", "The band gap is indirect, from a point near k = (0.15, 0.02, 0.15) to a point near k = (0.38, 0.16, 0.03). At their nearest, the two edges' k-points lie 0.29 Å⁻¹ apart. The least direct gap lies at a point near k = (0.2, 0.05, 0.12). Here k is in the reciprocal axes of the conventional cell."]}, "run_times": {"relaxation_and_ground_state": ["The learned potential PET-MAD, first guess at the structure, which DFT may not use (10 atoms): 18 s on 4 vCPUs (AMD EPYC).", "r²SCAN+rVV10 single point, 2 runs (10 atoms): 7 s (24 k-points) and 14 s (36 k-points, spin-polarised) on 4 vCPUs (Intel Xeon).", "r²SCAN+rVV10 single point (10 atoms, 140 k-points): 9 s on 16 vCPUs (Intel Xeon).", "r²SCAN+rVV10 relaxation (10 atoms, 36 k-points, 7 steps): 13 s on 16 vCPUs (Intel Xeon).", "r²SCAN+rVV10 single point with band energies, 2 runs (10 atoms, 36 k-points): 6 s (bands at 90 k-points) and 8 s (bands at 45 k-points) on 16 vCPUs.", "r²SCAN+rVV10 single point with band energies (10 atoms, 36 k-points, bands at 30 k-points): 16 s on 4 vCPUs (Intel Xeon).", "r²SCAN+rVV10+SOC single point with band energies, 2 runs (10 atoms, 24 k-points): 6 s (with a search for the band edges over many further k-points) and 12 s (bands at 15 k-points) on 16 vCPUs.", "Together these used 18 vCPU-minutes."]}}